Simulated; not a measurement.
{"formula": "Na4Ce3MnS8", "space_group": "R-3m", "property": "Bader charges", "method": {"name": "r²SCAN, with Bader's analysis of the density", "program": "our DFT code", "known_error": "In our tests on over 100 crystals, our DFT code's and VASP's mean charges of an element differed by 0.01 e in the median, and by about 0.3 e at most, in perchlorates, where our DFT code's match a calculation with all the electrons."}, "notes": ["A Bader charge is not an oxidation state: in a salt it's usually smaller, and in an alloy it also counts how the atoms share the space.", "Our own script averages the atoms' charges, and gives any maximum of the density on a bond between two like atoms of a non-metal or metalloid to those atoms.", "Electrons between the atoms, as in an electride, count as an atom's unless the density has a maximum there.", "The remaining notes are on the crystal's structure and ground state.", "r²SCAN leaves the 4f electron of trivalent Ce at the Fermi level, which can make an insulator a metal. A partly filled 4f shell has several states in r²SCAN, and a calculation can end in one that is up to 0.1 eV per atom above the lowest.", "Without a U, r²SCAN can turn an insulating sulfide or selenide with moments into a metal, as r²SCAN did GaV₄S₈ in our tests, though most such metals had no gap in HSE06 either.", "r²SCAN can give a metal moments that are too large, or that the real one lacks, and can choose the wrong order."], "caution": "The crystal's structure or ground state is in some doubt; see the notes after the results.", "structure": {"cell": {"a": 8.069, "c": 19.828}, "sites": [["Na", "3a", 0, 0, 0], ["Na", "9e", 0.5, 0, 0], ["Ce", "9d", 0.5, 0, 0.5], ["Mn", "3b", 0, 0, 0.5], ["S", "6c", 0, 0, 0.2458], ["S", "18h", 0.162, 0.838, 0.5756]], "relaxed_in": "r²SCAN", "starting_structure": "a calculated one from the Alexandria database"}, "values": {"mean_charges_e": {"Na": 0.87, "Ce": 1.93, "Mn": 1.3, "S": -1.32}, "mean_basin_volumes_Å3": {"Na": 9.5, "Ce": 19.3, "Mn": 12.9, "S": 33.0}}, "ground_state": {"method": "r²SCAN", "program": "our DFT code", "energy_above_hull_meV_per_atom": 16, "magnetic_order": "ferromagnetic", "kind_of_order_is_decided_in_this_method": false}, "notes_on_the_results": {"notes": ["The remaining notes are on the crystal's structure and ground state.", "The magnetic order is undecided, since the runs disagree on how the lowest states rank.", "The ground state's Fermi level lies about 0.1 eV above a gap of about 0.4 eV, with 2 electrons between them for every 16 atoms, and less than 0.1 eV below a gap of about 0.7 eV, with 1 hole between them for every 16 atoms."]}, "run_times": {"this_property": ["Our DFT code, r²SCAN single point with Bader charges, with its SCF unconverged (16 atoms, 576 k-points, spin-polarised): 13 min on 16 vCPUs (Intel Xeon).", "Our DFT code, r²SCAN single point with Bader charges (16 atoms, 576 k-points, spin-polarised): 13 min on 32 vCPUs (Intel Xeon).", "Together these used 10 vCPU-hours."]}}